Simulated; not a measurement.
{"formula": "HfIr6Ga5", "space_group": "Immm", "property": "relaxed structure and formation energy", "method": {"name": "r²SCAN", "program": "our DFT code", "known_error": "On alloys and other crystals with few anions or none in our tests, it missed measured formation enthalpies by 0.05 eV per atom and volumes by 1.5% on average. Its competing phases and elements may have used any of our builds. Put on one zero, their energies agreed within 0.13 meV per atom in nine of ten, but about one magnetic run in fifty ended in another state."}, "notes": ["A learned potential took the relaxation's first steps, and DFT finished it. No distortion of lower symmetry was looked for, except any that an order of spins or orbitals brings, so the crystal may be unstable against one.", "The values with spin–orbit coupling rest on a further run, with no atom moved. All the others leave it out. In our tests on six compounds, our DFT code and VASP differed by 0.01 eV per atom on average in the coupling's effect on the formation energy.", "The hull is built from a list of measured and predicted phases of these elements, in the same method. Most of those were relaxed by a learned potential and then loosely by DFT, which in a few left the potential's cell as it was.", "In our tests the cohesive energies of 22 transition metals missed by 0.4 eV per atom on average, and a compound carries its elements' errors in proportion.", "The states at the Fermi level are averaged over about 0.1 eV.", "A label such as Ir1 counts that element's sites, in the structure's order.", "The formation energy is relative to hcp Hf, fcc Ir and α-Ga.", "Our list of phases has no other structure of this formula, so none was compared."], "structure": {"cell": {"a": 4.162, "b": 6.693, "c": 12.449}, "sites": [["Hf", "2a", 0, 0, 0], ["Ir", "4h", 0, 0.2319, 0.5], ["Ir", "8l", 0, 0.2582, 0.1701], ["Ga", "2d", 0.5, 0, 0.5], ["Ga", "4i", 0, 0, 0.3296], ["Ga", "4j", 0.5, 0, 0.1618]], "relaxed_in": "r²SCAN", "before_relaxation": {"source": "a calculated one from the Alexandria database", "space_group": "Immm", "cell": {"a": 4.197, "b": 6.772, "c": 12.547}, "sites": [["Hf", "2a", 0, 0, 0], ["Ir", "4h", 0, 0.2333, 0.5], ["Ir", "8l", 0, 0.2574, 0.1699], ["Ga", "2d", 0.5, 0, 0.5], ["Ga", "4i", 0, 0, 0.3297], ["Ga", "4j", 0.5, 0, 0.1618]]}}, "values": {"formation_energy_eV_per_atom": -0.575, "energy_above_hull_meV_per_atom": 53, "cohesive_energy_eV_per_atom": 5.85, "band_gap_eV": 0.0, "states_at_fermi_level_per_eV_per_atom": 0.26, "unenhanced_sommerfeld_coefficient_mJ_per_K2_per_mol_of_atoms": 0.61, "density_g_per_cm3": 16.09, "volume_Å3_per_atom": 14.45, "magnetic_order": "none", "formation_energy_with_spin_orbit_eV_per_atom": -0.551, "band_gap_with_spin_orbit_eV": 0.0, "states_at_fermi_level_with_spin_orbit_per_eV_per_atom": 0.26, "dimensions_of_bonding": 3, "is_polar": false, "nearest_neighbours_Å": {"Ir–Ga": 2.6, "Hf–Ir": 2.73}, "neighbours": {"Hf": "8 Ir (4 at 2.73 and 4 at 2.75 Å) and 4 Ga at 2.90 Å [cuboctahedron]", "Ir1": "6 Ga (2 at 2.60, 2 at 2.63 and 2 at 2.70 Å), 2 Hf at 2.75 Å and 5 Ir (4 at 2.97 and 1 at 3.10 Å)", "Ir2": "7 Ga at 2.63 to 2.71 Å, 1 Hf at 2.73 Å and 4 Ir (2 at 2.88 and 2 at 2.97 Å)", "Ga1": "8 Ir (4 at 2.60 and 4 at 2.67 Å) and 4 Ga at 2.97 Å", "Ga2": "8 Ir (4 at 2.63 and 4 at 2.64 Å) and 4 Ga (2 at 2.95 and 2 at 2.97 Å)", "Ga3": "8 Ir (2 at 2.65, 2 at 2.70 and 4 at 2.71 Å), 2 Hf at 2.90 Å and 2 Ga at 2.95 Å"}, "lowest_mixture_of_other_formulas": [{"formula": "Ir3Ga5", "space_group": "P-4n2", "share_of_atoms": 0.667, "formation_energy_eV_per_atom": -0.517, "structure_is_from": "the Materials Project"}, {"formula": "HfIr3", "space_group": "Pm-3m", "share_of_atoms": 0.333, "formation_energy_eV_per_atom": -0.848, "structure_is_from": "the Materials Project"}], "energy_above_that_mixture_meV_per_atom": 53}, "notes_on_the_results": {"notes": ["No lower state came from starting with parallel spins."]}, "run_times": {"relaxation_and_ground_state": ["The learned potential PET-MAD, first guess at the structure, which DFT may not use (12 atoms): 18 s on 4 vCPUs (AMD EPYC).", "Our DFT code, r²SCAN single point, 5 runs (12 atoms): from 18 s (48 k-points, spin-polarised) to 40 s (480 k-points) on 4 vCPUs (Intel Xeon), summing to 2.5 min.", "Our DFT code, r²SCAN relaxation (12 atoms, 243 k-points, 5 steps): 17 s on 16 vCPUs (Intel Xeon).", "Our DFT code, r²SCAN single point with band energies (12 atoms, 240 k-points, bands at 210 k-points): 12 s on 16 vCPUs (AMD EPYC).", "Our DFT code, r²SCAN single point with density of states (12 atoms, 135 k-points, 1,080-point k-mesh for the density of states): 22 s on 16 vCPUs (Intel Xeon).", "Our DFT code, r²SCAN+SOC single point with density of states (12 atoms, 135 k-points, 1,080-point k-mesh for the density of states): 61 s on 16 vCPUs (Intel Xeon).", "Together these used 41 vCPU-minutes."]}}